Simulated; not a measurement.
{"formula": "BaSrRhP", "space_group": "Amm2", "property": "plasma frequency and Fermi velocity", "method": {"name": "r²SCAN+rVV10", "program": "The DFT code and BoltzTraP2 26.3.1", "known_error": "In our tests on 28 metals, its plasma frequencies missed the measured ones by 13% in the median and were mostly too high, most of all in the magnets Fe and FeSn, at 1.7 and 2.6 times the measured."}, "notes": ["BoltzTraP2 interpolated the bands from 808 irreducible k-points. The sums over the Fermi surface are at 300 K, without spin–orbit coupling. The plasma frequency is Drude's, unscreened. All electrons are taken to have one mean free path λ, which isn't calculated. Correlations that make electrons heavier are left out."], "caution": "Some of these results are doubtful; see the notes after them.", "structure": {"cell": {"a": 4.543, "b": 4.72, "c": 9.896}, "sites": [["Ba", "2a", 0, 0, 0], ["Sr", "2b", 0.5, 0, 0.2981], ["Rh", "2a", 0, 0, 0.6977], ["P", "2b", 0.5, 0, 0.614]], "relaxed_in": "r²SCAN+rVV10", "starting_structure": "a calculated one from the Alexandria database"}, "values": {"plasma_frequency_eV": 0.77, "rms_fermi_velocity_1e5_m_per_s": 2.16, "resistivity_times_mean_free_path_1e-16_ohm_m2": 203, "lowest_plasma_frequency_eV": 0.55, "highest_plasma_frequency_eV": 1.05, "resistivity_times_mean_free_path_along_best_axis_1e-16_ohm_m2": 142, "resistivity_times_mean_free_path_along_worst_axis_1e-16_ohm_m2": 272}, "ground_state": {"method": "r²SCAN+rVV10", "program": "dft", "energy_above_hull_meV_per_atom": 35, "magnetic_order": "none"}, "notes_on_the_results": {"notes": ["The plasma frequency is 1.05 eV along a, 0.62 along b and 0.55 along c, with a root mean square of 0.77. On their own k-mesh, these sums have 0.13 states per eV and atom at the Fermi level.", "The resistivity times λ is 142 × 10⁻¹⁶ Ω m² along a, 245 along b and 272 along c, with a harmonic mean of 203.", "In this method it has few carriers, whose number rests on a slight overlap of the bands, so these figures are only rough.", "The remaining notes are on the crystal's structure and ground state.", "The ground state's bands, in r²SCAN+rVV10, touch or overlap only slightly, and that functional can close a real gap."]}, "run_times": {"this_property": ["r²SCAN+rVV10 single point with band energies (4 atoms, 432 k-points, bands at 125 k-points): 31 s on 4 vCPUs (Intel Xeon).", "r²SCAN+rVV10 single point with band energies, 4 runs (4 atoms, 432 k-points): from 11 s (bands at 323 k-points) to 20 s (bands at 320 k-points) on 16 vCPUs (Intel Xeon), summing to 59 s.", "BoltzTraP2, band interpolation and Boltzmann transport, 3 runs (4 atoms, 2 bands): from 3 s (125 irreducible k-points) to 4 s (808 irreducible k-points) on 4 vCPUs (AMD EPYC), summing to 10 s.", "Together these used 18 vCPU-minutes."]}}